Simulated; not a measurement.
{"step": "Si2Cl6* → SiCl2SiCl3* + Cl*", "covered_by": "PF3*, 3 in the cell, or 2.6 a nm²", "face": "NiSi(111)", "about": "Part of a network of reactions for the thermal atomic layer deposition of NiSi on itself. The slab was cut from the crystal at rev-vdW-DF2's lattice (a = 5.156, b = 3.364, c = 5.600 Å), and is 8.2 Å thick, with its lowest 57% of atoms held and Ni and Si outermost. In rev-vdW-DF2 it had the lowest surface energy, by only 1 to 3%, of 39 endings of 9 low-index faces that aren't polar, each in its smallest cell, at chemical potentials midway between those of the film's equilibria with its two neighbouring solids. In rev-vdW-DF2's tests of this slab with Cl, CO and an adatom, a finer k-mesh than the energies' moved an energy of adsorption by up to 0.01 eV (0.8%), a wider cell (where the site was the same) by 0.009 eV (0.7%), and more held layers by 0.03 eV (2.3%), where the percentages are of those energies' mean size.", "method": "Plane-wave PAW DFT in our DFT code. rev-vdW-DF2 made the structures and vibrations, from starts that learned potentials proposed, and r²SCAN+rVV10, optB88-vdW and RPBE are single points on those structures. optB88-vdW is close kin to rev-vdW-DF2, so their agreement shows little. RPBE has no dispersion, so it binds large fragments too weakly, to the slab and to each other. A star marks what is adsorbed. Energies are electronic, with no zero-point energy unless they say so. PET-MAD ran with D3 dispersion. The slab is Ni42Si48, with its lowest 51 atoms held, in a cell of 1.16 nm² by 30 Å, with a dipole correction. Its k-mesh is 2×2 shifted for structures and 3×3 shifted for energies, which are extrapolated from a Gaussian smearing of 0.2 eV. Each energy had a search for lower electronic states. rev-vdW-DF2's also tested for a magnet, and the other methods have spin only where it found one. In a bond or a structure the slab's atoms are marked (s) and the layer's (l), and z is from the slab's highest atom under the layer alone. Atoms count as bonded within 1.22 times the sum of their covalent radii plus 0.1 Å, and hollows of different stacking aren't told apart. Wavenumbers are with the slab held still, so by the reduced mass the stretch of a bond to one of its atoms is too low, by up to about half where that atom is much the lighter. The layer is held still too, so the stretch of a heavy atom's bond to one of its light atoms can be several times too low. The layer's copies are spectators, and whatever the equation names is added to them. Every structure has that same count, which stay whole on the slab but are arranged anew, and its energy is taken against the layer alone, as its own search arranged it, which needn't be the lowest way. What is added can squeeze the spectators into the rest of a small cell, which can cost more than on a wide face at this coverage. Only a metal atom that is added, bare or in a complex, may bond to spectators, and not if one of its ligands is their like. Any other bond to one counts as another species, and so as another step. Whether such a layer would form, or last at a process's temperature, isn't tested here. Each reactant and product is at its lowest found, in a cell of its own with the whole layer. But Si2Cl6* was sought by landing the free molecule, so a lower form may lie behind a barrier. A path may pass through such a form, and the values still count from the given one.", "the_layer_alone_in_rev-vdW-DF2": {"copies_by_their_bonds": {"P to 1 Ni": 3}}, "search": "The learned potential PET-MAD began 18 scans and 40 guesses with the bonds half made, tried tops in 80 further arrangements of the spectators, and refined the lowest. DFT tried 2 of its lowest paths, and a lower one may exist. Moves between sites, of the spectators too, are taken to be faster than the step.", "known_errors": ["Against 15 barriers of small molecules on Ru, Rh, Ir and NiAl, derived from measurements (three are those of functionals that match molecular beams, one of them RPBE), the mean absolute error was 0.41 eV (46% of the mean size) in rev-vdW-DF2, 0.50 (55%) in r²SCAN+rVV10, 0.35 (39%) in optB88-vdW and 0.16 (18%) in RPBE. On average rev-vdW-DF2 put the 7 from the gas 0.56 eV (77%) too low, the 5 splittings on the surface 0.29 eV (31%) too low and the 3 recombinations 0.28 eV (22%) too high. In rev-vdW-DF2, 29 differences between them of over 0.2 eV (0.87 on average) were 58% off, and 86% had the right sign. So rev-vdW-DF2 missed our pass mark (0.2 eV and 25%, with differences under 50% off and 85% right in sign). RPBE met it. Trends between faces are barely tested. No measured case had a halogen, a precursor or a large ligand, or was on Mo or a silicide.", "That check is of clean faces. Among spectators only two values were checked, water's binding among O on Ru and CO's barrier to burning among O on Rh (with 0.44 of a layer, against the measured 0.5), and the mean absolute error was 0.18 eV (20% of the mean size) in rev-vdW-DF2, 0.33 (37%) in r²SCAN+rVV10, 0.18 (21%) in optB88-vdW and 0.27 (30%) in RPBE. These are too few for a pass.", "A lower arrangement may exist. A fragment that is no step's reactant has seldom had such a start.", "Of 161 random states and tops on covered faces, a search twice as long from another seed found one lower by over 0.1 eV for 29 (18%), by 1.12 eV at most, and only a higher one for 25. It found one for 1 of the 2 that had none.", "In 14 random cases with no spin in the narrower cells, VASP's r²SCAN+rVV10 gave the saddles' heights over their two ends within 0.008 eV of this program's on average (1.0% of their mean size), and 0.04 eV at worst."], "outcome": "The top is a saddle that was converged on DFT's forces, with a negative curvature along its mode. DFT relaxations from its two sides gave the structures before and after it. Those could stop at 0.05 eV/Å, so either may be a shelf and no true minimum. The saddle's mode hardly changes the reacting Si–Cl distance, so it's mainly another motion, such as a turn, a slide or an approach to the slab.", "top_above_the_reactants_eV": {"covered": {"rev-vdW-DF2": 0.59, "r²SCAN+rVV10": 0.63, "optB88-vdW": 0.58, "RPBE": 1.44, "range": "0.86 eV, 106% of their mean size (0.05 eV without RPBE)"}, "clean": {"rev-vdW-DF2": 0.41, "r²SCAN+rVV10": 0.53, "optB88-vdW": 0.45, "RPBE": 0.88}}, "top_above_the_free_molecule_eV": {"covered": {"rev-vdW-DF2": 0.13, "r²SCAN+rVV10": 0.1, "optB88-vdW": -0.09, "RPBE": 1.76, "range": "1.85 eV, 356% of their mean size (0.22 eV without RPBE)", "signs": "differ"}, "clean": {"rev-vdW-DF2": -0.13, "r²SCAN+rVV10": -0.05, "optB88-vdW": -0.26, "RPBE": 1.27}}, "rise_of_the_top_from_the_clean_face_eV": {"rev-vdW-DF2": 0.26, "r²SCAN+rVV10": 0.15, "optB88-vdW": 0.17, "RPBE": 0.49, "range": "0.34 eV, 127% of their mean size (0.11 eV without RPBE)", "signs": "agree"}, "rates": {"about": "By transition-state theory, at kT/h over the highest in free energy of the top and the two sides, with no tunnelling, diffusion or count of equivalent paths. Where two fragments meet, a constant is per site, and is to be multiplied by both coverages. The adsorbate's atoms vibrate harmonically on a rigid slab, with imaginary modes and those under 50 cm⁻¹ raised to that, which understates the entropy of what is loosely bound. They leave out the layer's own vibrations and the entropy of its arrangements. The products apart have no energy here, so no rise to them is counted.", "°C": [200, 300, 400], "forward": {"rev-vdW-DF2_zero_point_change_to_the_top_eV": -0.01, "rev-vdW-DF2_prefactor_over_the_top_at_300_°C_per_s": "4.0e+11", "log10_rate_constant_per_s": {"rev-vdW-DF2": [5.4, 6.5, 7.3], "r²SCAN+rVV10": [5.0, 6.2, 7.0], "optB88-vdW": [5.5, 6.6, 7.4], "RPBE": [-3.6, -0.9, 1.0], "range": [9.1, 7.5, 6.4], "range_without_RPBE": [0.5, 0.4, 0.4]}}, "from_the_gas": {"about": "Of an ideal gas that is trapped at every collision, and then either leaves or takes this step, on 15 sites a nm². It assumes a free way to where the path begins, which may be a ready hole in the layer, so the real chance may be orders of magnitude lower.", "collisions_per_site_and_s_at_10_Pa": [4900.0, 4500.0, 4100.0], "log10_chance_per_collision_if_the_way_in_is_free": {"rev-vdW-DF2": [-7.3, -6.9, -6.5], "r²SCAN+rVV10": [-7.0, -6.6, -6.3], "optB88-vdW": [-4.9, -4.9, -4.9], "RPBE": [-24.6, -21.2, -18.7], "range": [19.7, 16.3, 13.8], "range_without_RPBE": [2.4, 2.0, 1.6]}}}, "in_rev-vdW-DF2": {"apart": {"Si2Cl6*": "it lies clear of the slab", "Cl*": "Cl to 1 Si"}, "along_the_path": {"before": {"eV_against_the_top_on_the_structures_mesh": -0.53, "parting_Si2–Cl4_Å": 2.06, "bonded": "it lies clear of the slab"}, "top": {"eV_against_the_top_on_the_structures_mesh": 0.0, "parting_Si2–Cl4_Å": 2.11, "bonded": "no bond to the slab"}, "after": {"eV_against_the_top_on_the_structures_mesh": -0.87, "parting_Si2–Cl4_Å": 3.42, "bonded": "Si to 1 Si; Cl to 1 Si"}}, "at_the_top": {"bonds_to_the_slab_Å": "none, and the nearest contact is 3.02 Å", "own_bonds_Å": {"Cl1–Si2": 2.1, "Si2–Cl3": 2.08, "Si2–Cl4": 2.11, "Si2–Si5": 2.35, "Si5–Cl6": 2.05, "Si5–Cl7": 2.06, "Si5–Cl8": 2.05}, "bader_charge_e": -0.15, "bader_charges_e": {"Cl1": -0.7, "Si2": 2.03, "Cl3": -0.71, "Cl4": -0.7, "Si5": 2.09, "Cl6": -0.72, "Cl7": -0.72, "Cl8": -0.72}, "work_function_eV": {"the_layer_alone": 5.04, "with_it": 5.46}, "wavenumbers_cm-1": "89i 18 20 25 60 67 88 98 119 124 130 137 144 156 164 195 198 298 372 502 514 554 563 563", "to_the_nearest_spectators_Å": ["Cl1–F(l) 3.11", "Cl1–P(l) 3.49", "Cl4–P(l) 3.59"], "structure_Å": "Cl1 0.00 0.00 3.04; Si2 -2.08 0.29 3.12; Cl3 -2.64 2.19 2.49; Cl4 -3.63 -1.09 2.79; Si5 -2.28 0.53 5.45; Cl6 -1.76 -1.20 6.41; Cl7 -1.03 2.04 6.07; Cl8 -4.20 1.03 5.97; F(l) 1.56 2.69 2.90; P(l) -0.57 -3.29 2.03; P(l) -6.72 0.60 2.08"}}, "notes": ["In RPBE the reactant lies above the free molecule at this structure, so barriers and rates from that state mean little there."], "run_times": ["a search for a fragment's layers with the learned potential PET-MAD (126 atoms): 3,081 s on 16 vCPUs (AMD EPYC).", "anneals by molecular dynamics, and relaxations with a learned potential, and not DFT (102 atoms): 28 s on one shared H100.", "relaxations with a learned potential, and not DFT (102 atoms): 2 s on one shared H100.", "rev-vdW-DF2 relaxation of a slab in our DFT code, 5 runs (102 atoms): 90 to 114 s each on 16 vCPUs (AMD EPYC).", "rev-vdW-DF2 single point on a slab in our DFT code, with a search for lower electronic states, 4 runs (102 to 110 atoms): 39 to 499 s each on 16 vCPUs (AMD EPYC, Intel Xeon).", "a search for a fragment's poses with the learned potential PET-MAD (98 atoms): 642 s on 16 vCPUs (AMD EPYC).", "a search for a step's saddles with the learned potential PET-MAD, 2 runs (98 to 110 atoms): 2,140 to 3,670 s each on 16 vCPUs (AMD EPYC, Intel Xeon).", "a search for a fragment's poses among spectators with the learned potential PET-MAD (110 atoms): 683 s on 16 vCPUs (Intel Xeon).", "rev-vdW-DF2 search for a saddle and its ends in our DFT code, with the learned potential PET-MAD choosing the steps (110 atoms): 1,067 s on 16 vCPUs (AMD EPYC).", "r²SCAN+rVV10 single point on a slab in our DFT code, with a search for lower electronic states, 2 runs (102 to 110 atoms): 572 to 652 s each on 16 vCPUs (Intel Xeon).", "optB88-vdW single point on a slab in our DFT code, with a search for lower electronic states, 2 runs (102 to 110 atoms): 65 to 114 s each on 16 vCPUs (AMD EPYC, Intel Xeon).", "RPBE single point on a slab in our DFT code, with a search for lower electronic states, 2 runs (102 to 110 atoms): 77 to 195 s each on 16 vCPUs (Intel Xeon).", "rev-vdW-DF2 force constants of an adsorbate by finite differences in our DFT code, 2 runs (110 atoms): 559 to 890 s each on 16 vCPUs (Intel Xeon)."]}